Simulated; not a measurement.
{"formula": "VRhPtZn", "space_group": "P4mm", "property": "magnetic moments under pressure", "method": {"name": "r²SCAN, from cells of slightly less and more volume with the shape and atoms relaxed, at 0 K", "program": "dft", "known_error": "In our tests of r²SCAN on three strongly magnetic metals, the net moment's fall with pressure was within 12% of the measured one in two of them, but three times too small in YFe₂, and in 29 crystals whose d ln m/d ln V was 1 or more, another meta-GGA found no magnetic order in half, and typically differed by a factor of two in the rest."}, "notes": ["The values leave out spin–orbit coupling.", "The remaining notes are on the crystal's structure and ground state.", "r²SCAN can give a metal moments that are too large, or that the real one lacks, and can choose the wrong order."], "values": {"log_moment_slope_with_log_volume": 2.6, "hydrostatic_bulk_modulus_GPa": 209}, "structure": {"cell": {"a": 2.807, "c": 7.033}, "sites": [["V", "1a", 0, 0, 0], ["Rh", "1b", 0.5, 0.5, 0.2319], ["Pt", "1b", 0.5, 0.5, 0.7392], ["Zn", "1a", 0, 0, 0.4806]], "relaxed_in": "r²SCAN", "starting_structure": "a calculated one from the Alexandria database"}, "ground_state": {"method": "r²SCAN", "program": "dft", "energy_above_hull_meV_per_atom": 34, "magnetic_order": "antiferromagnetic"}, "notes_on_the_results": {"notes": ["With 2% less and more volume (steps of 0.02 in ln V), and the shape and atoms relaxed, in the same magnetic order, the pressure changes by +4.36 and −3.99 GPa, which is a bulk modulus of 209 GPa. Each 1% of volume changes a by 0.32% and c by 0.37%.", "The integral of the spin density's size, which is 0.35 μB per atom, changes by −5.70% when squeezed and by +4.70% when stretched, so d ln m/d ln V is 2.60."]}, "run_times": {"this_property": ["r²SCAN relaxation in a fixed cell, 5 runs (8 atoms, 784 k-points, spin-polarised): from 15 s (1 step) to 21 s (3 steps) on 16 vCPUs (AMD EPYC), summing to 93 s."]}}